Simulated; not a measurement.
{"series": "XPS lines: interstitial H in a stack of SiO₂ on strained Si₀.₇₅Ge₀.₂₅(001), by its depth at interface 1, strained Si₀.₇₅Ge₀.₂₅(001) under SiO₂", "what_changes": "its depth. The atom with the hole differs too, as each member says", "about": "These values are gathered from the members' own records, and the series may have further members that aren't given here. A pair of members is compared in the methods that have both. The methods disagree on it if two put it in opposite orders, each by more than any stated margin, and it's otherwise too close to tell if one is within that margin. Signs are counted likewise. A percentage is null where the mean size is within the margin. Agreement between methods doesn't show that they're right.", "quantities": [{"quantity": "the change that the defect makes in an atom's Si 2p binding energy, in eV, with the defect in charge +1", "methods_and_checks": ["XPS binding energies by ΔSCF in VASP 6.6.1, with plane waves to 420 eV and PAW potentials, in the screened hybrid HSE06, the meta-GGA r²SCAN and the GGA PBEsol, each self-consistent. A binding energy is the total energy with one core electron taken from one atom, less the ground state's, with the atoms held. The valence electrons relax about the hole. The hole is spherical and has no spin, and the other core electrons are frozen, so there are no multiplets, spin–orbit splittings, satellites or widths. The structures were relaxed beforehand in our DFT code's HSE06. The runs have the one k-point (¼, ¼, ¼). The electron leaves the cell, and the hole's periodic images are removed by this study's own solution of Komsa and Pasquarello's model, with the layers' calculated optical permittivities. That leaves a lone hole at its nearest interface, with the thick layer on each side going on for ever, and with any layer of under 8.5 Å between them as it is. No layer has free carriers. The defect has the lowest form that a search found near its site, from starts that were built by rule or proposed by learned potentials. It's named as it was built, and its bonds show what it became. Only a few of the added and near atoms have a hole. Most near ones were picked for a bond to an added atom or for the largest change of their potential in our DFT code, so they aren't typical. Each charge has the spin that a search for lower electronic states found in our DFT code, and keeps it with the hole. Of the charges that stayed at the defect, those given are up to three that HSE06 has lowest as the Fermi level crosses the gap of Si₀.₇₅Ge₀.₂₅, with the one at its top, and the neutral one of a bare O vacancy. None under −4 was tried, and those over +4 only for some impurities and added protons. The defect's own images are removed by that model too, with static permittivities, and its cell is lined up with the clean stack at the far atoms. Each binding energy is calculated as a difference from the same line in a gas, and put on an absolute scale by the measured Si 2p at 107.3 eV in SiH₄ (as given in Ozaki, arXiv:1607.05544, 2016). A shift uses no measured value. The valence edge of Si₀.₇₅Ge₀.₂₅ is its bulk's, at the layer's middle in the clean stack, in each functional's own bands, and a crystal's includes spin–orbit coupling. Its distance from this cell's last filled level is our DFT code's, with r²SCAN's for PBEsol. A measurement from the Fermi level is higher by that level's height over the edge. Against measurements, this study's HSE06 values (r²SCAN's at metals) were off on average by 0.32 eV (28.4%) in 55 shifts of atoms at interfaces or defects (with the right sign in 50 of the 51 of 0.3 eV or more), 0.33 eV (12.1%) in 16 shifts between layers (with the right sign in 16 of the 16 of 0.3 eV or more) and 0.42 eV (42% of a typical shift of 1 eV) in 38 lines counted from another element's or from a metal's Fermi level. Our marks are 25% with nine right signs in ten for each of the first two groups, and 0.5 eV for the third. By those, the first misses. Without GeO₂'s values, whose miss led us to change Ge's PAW file, the first group was 0.29 eV (26.6%) off, and the first misses. 49 more measured values have no calculated one. A measured peak's assignment to a bonding is itself often inferred, and some were measured on another shell, as Ga's and Ge's 3d. Of the shifts in the first two groups, Si's 36 were 0.20 eV (10.8%) off. As a test of the frozen core, HSE06's shifts between gas molecules were set against all-electron ΔSCF in PySCF: Si 2p was, on average over 5 shifts, 0.26 eV (12%) too large. Each value is one atom's, in one small model, and atoms of one bonding differ by a few tenths of an eV in a glass. The core is frozen but for the hole."], "members": [{"member": "interstitial H, 8.1 Å into the Si₀.₇₅Ge₀.₂₅ from interface 1: Si55, bonded to the added H, with bonds to three Si and one H", "HSE06": 0.93}, {"member": "interstitial H, 8.1 Å into the Si₀.₇₅Ge₀.₂₅ from interface 1: Si64, 2.9 Å from the defect's centre, with bonds to three Si and one Ge", "HSE06": 0.35, "r²SCAN": 0.33, "PBEsol": 0.29}, {"member": "interstitial H, 0.4 Å into the amorphous SiO₂ from interface 1: Si97, bonded to the added H, with bonds to two O, one H and one Si", "note": "With the defect in charge +1, 4 bonds beyond the defect's own atoms have formed or broken, so the changes include a rearrangement of the stack.", "HSE06": 0.64, "r²SCAN": 0.59, "PBEsol": 0.47}, {"member": "interstitial H, 4.8 Å into the amorphous SiO₂ from interface 1: Si135, 4.8 Å from the defect's centre, with bonds to four O", "HSE06": 0.7, "r²SCAN": 0.68, "PBEsol": 0.62}], "agreement": {"margin": 0.1, "all methods": {"on_each_member's_sign": {"agree": 3, "disagree": 0}, "on_each_pair's_order": {"agree": 2, "disagree": 0, "too_close_to_tell": 1}}, "r²SCAN against HSE06": {"on_each_member's_sign": {"agree": 3, "disagree": 0}, "on_each_pair's_order": {"agree": 2, "disagree": 0, "too_close_to_tell": 1}, "mean_difference": -0.03, "mean_absolute_difference_as_percent_of_the_mean_size": 5.3, "mean_absolute_difference_in_changes_between_members_as_percent_of_their_mean_size": 8.6}, "PBEsol against HSE06": {"on_each_member's_sign": {"agree": 3, "disagree": 0}, "on_each_pair's_order": {"agree": 2, "disagree": 0, "too_close_to_tell": 1}, "mean_difference": -0.103, "mean_absolute_difference_as_percent_of_the_mean_size": 18.3, "mean_absolute_difference_in_changes_between_members_as_percent_of_their_mean_size": 31.4}}}, {"quantity": "the change that the defect makes in an atom's O 1s binding energy, in eV, with the defect in charge +1", "methods_and_checks": ["XPS binding energies by ΔSCF in VASP 6.6.1, with plane waves to 420 eV and PAW potentials, in the screened hybrid HSE06, the meta-GGA r²SCAN and the GGA PBEsol, each self-consistent. A binding energy is the total energy with one core electron taken from one atom, less the ground state's, with the atoms held. The valence electrons relax about the hole. The hole is spherical and has no spin, and the other core electrons are frozen, so there are no multiplets, spin–orbit splittings, satellites or widths. The structures were relaxed beforehand in our DFT code's HSE06. The runs have the one k-point (¼, ¼, ¼). The electron leaves the cell, and the hole's periodic images are removed by this study's own solution of Komsa and Pasquarello's model, with the layers' calculated optical permittivities. That leaves a lone hole at its nearest interface, with the thick layer on each side going on for ever, and with any layer of under 8.5 Å between them as it is. No layer has free carriers. The defect has the lowest form that a search found near its site, from starts that were built by rule or proposed by learned potentials. It's named as it was built, and its bonds show what it became. Only a few of the added and near atoms have a hole. Most near ones were picked for a bond to an added atom or for the largest change of their potential in our DFT code, so they aren't typical. Each charge has the spin that a search for lower electronic states found in our DFT code, and keeps it with the hole. Of the charges that stayed at the defect, those given are up to three that HSE06 has lowest as the Fermi level crosses the gap of Si₀.₇₅Ge₀.₂₅, with the one at its top, and the neutral one of a bare O vacancy. None under −4 was tried, and those over +4 only for some impurities and added protons. The defect's own images are removed by that model too, with static permittivities, and its cell is lined up with the clean stack at the far atoms. Each binding energy is calculated as a difference from the same line in a gas, and put on an absolute scale by the measured O 1s at 539.9 eV in H₂O (as given in Huang, J. Chem. Theory Comput., 20, 7990, 2024). A shift uses no measured value. The valence edge of Si₀.₇₅Ge₀.₂₅ is its bulk's, at the layer's middle in the clean stack, in each functional's own bands, and a crystal's includes spin–orbit coupling. Its distance from this cell's last filled level is our DFT code's, with r²SCAN's for PBEsol. A measurement from the Fermi level is higher by that level's height over the edge. Against measurements, this study's HSE06 values (r²SCAN's at metals) were off on average by 0.32 eV (28.4%) in 55 shifts of atoms at interfaces or defects (with the right sign in 50 of the 51 of 0.3 eV or more), 0.33 eV (12.1%) in 16 shifts between layers (with the right sign in 16 of the 16 of 0.3 eV or more) and 0.42 eV (42% of a typical shift of 1 eV) in 38 lines counted from another element's or from a metal's Fermi level. Our marks are 25% with nine right signs in ten for each of the first two groups, and 0.5 eV for the third. By those, the first misses. Without GeO₂'s values, whose miss led us to change Ge's PAW file, the first group was 0.29 eV (26.6%) off, and the first misses. 49 more measured values have no calculated one. A measured peak's assignment to a bonding is itself often inferred, and some were measured on another shell, as Ga's and Ge's 3d. Of the shifts in the first two groups, O's 12 were 0.50 eV (32.1%) off. As a test of the frozen core, HSE06's shifts between gas molecules were set against all-electron ΔSCF in PySCF: O 1s was, on average over 15 shifts, 0.02 eV (1%) off. Each value is one atom's, in one small model, and atoms of one bonding differ by a few tenths of an eV in a glass. The core is frozen but for the hole."], "members": [{"member": "interstitial H, 0.4 Å into the amorphous SiO₂ from interface 1: O107, 2.6 Å from the defect's centre, with bonds to three Si", "note": "With the defect in charge +1, 4 bonds beyond the defect's own atoms have formed or broken, so the changes include a rearrangement of the stack.", "HSE06": 2.16, "r²SCAN": 2.12, "PBEsol": 1.92}, {"member": "interstitial H, 4.8 Å into the amorphous SiO₂ from interface 1: O169, 5.5 Å from the defect's centre, with bonds to two Si", "HSE06": 0.54, "r²SCAN": 0.53, "PBEsol": 0.48}, {"member": "interstitial H, 4.8 Å into the amorphous SiO₂ from interface 1: O198, bonded to the added H, with bonds to two Si and one H", "HSE06": 3.15, "r²SCAN": 3.11, "PBEsol": 2.93}], "agreement": {"margin": 0.1, "all methods": {"on_each_member's_sign": {"agree": 3, "disagree": 0}, "on_each_pair's_order": {"agree": 3, "disagree": 0}}, "r²SCAN against HSE06": {"on_each_member's_sign": {"agree": 3, "disagree": 0}, "on_each_pair's_order": {"agree": 3, "disagree": 0}, "mean_difference": -0.03, "mean_absolute_difference_as_percent_of_the_mean_size": 1.5, "mean_absolute_difference_in_changes_between_members_as_percent_of_their_mean_size": 1.1}, "PBEsol against HSE06": {"on_each_member's_sign": {"agree": 3, "disagree": 0}, "on_each_pair's_order": {"agree": 3, "disagree": 0}, "mean_difference": -0.173, "mean_absolute_difference_as_percent_of_the_mean_size": 8.9, "mean_absolute_difference_in_changes_between_members_as_percent_of_their_mean_size": 6.9}}}, {"quantity": "the change that the defect makes in an atom's Si 2p binding energy, in eV, with the defect in charge −1", "methods_and_checks": ["XPS binding energies by ΔSCF in VASP 6.6.1, with plane waves to 420 eV and PAW potentials, in the screened hybrid HSE06, the meta-GGA r²SCAN and the GGA PBEsol, each self-consistent. A binding energy is the total energy with one core electron taken from one atom, less the ground state's, with the atoms held. The valence electrons relax about the hole. The hole is spherical and has no spin, and the other core electrons are frozen, so there are no multiplets, spin–orbit splittings, satellites or widths. The structures were relaxed beforehand in our DFT code's HSE06. The runs have the one k-point (¼, ¼, ¼). The electron leaves the cell, and the hole's periodic images are removed by this study's own solution of Komsa and Pasquarello's model, with the layers' calculated optical permittivities. That leaves a lone hole at its nearest interface, with the thick layer on each side going on for ever, and with any layer of under 8.5 Å between them as it is. No layer has free carriers. The defect has the lowest form that a search found near its site, from starts that were built by rule or proposed by learned potentials. It's named as it was built, and its bonds show what it became. Only a few of the added and near atoms have a hole. Most near ones were picked for a bond to an added atom or for the largest change of their potential in our DFT code, so they aren't typical. Each charge has the spin that a search for lower electronic states found in our DFT code, and keeps it with the hole. Of the charges that stayed at the defect, those given are up to three that HSE06 has lowest as the Fermi level crosses the gap of Si₀.₇₅Ge₀.₂₅, with the one at its top, and the neutral one of a bare O vacancy. None under −4 was tried, and those over +4 only for some impurities and added protons. The defect's own images are removed by that model too, with static permittivities, and its cell is lined up with the clean stack at the far atoms. Each binding energy is calculated as a difference from the same line in a gas, and put on an absolute scale by the measured Si 2p at 107.3 eV in SiH₄ (as given in Ozaki, arXiv:1607.05544, 2016). A shift uses no measured value. The valence edge of Si₀.₇₅Ge₀.₂₅ is its bulk's, at the layer's middle in the clean stack, in each functional's own bands, and a crystal's includes spin–orbit coupling. Its distance from this cell's last filled level is our DFT code's, with r²SCAN's for PBEsol. A measurement from the Fermi level is higher by that level's height over the edge. Against measurements, this study's HSE06 values (r²SCAN's at metals) were off on average by 0.32 eV (28.4%) in 55 shifts of atoms at interfaces or defects (with the right sign in 50 of the 51 of 0.3 eV or more), 0.33 eV (12.1%) in 16 shifts between layers (with the right sign in 16 of the 16 of 0.3 eV or more) and 0.42 eV (42% of a typical shift of 1 eV) in 38 lines counted from another element's or from a metal's Fermi level. Our marks are 25% with nine right signs in ten for each of the first two groups, and 0.5 eV for the third. By those, the first misses. Without GeO₂'s values, whose miss led us to change Ge's PAW file, the first group was 0.29 eV (26.6%) off, and the first misses. 49 more measured values have no calculated one. A measured peak's assignment to a bonding is itself often inferred, and some were measured on another shell, as Ga's and Ge's 3d. Of the shifts in the first two groups, Si's 36 were 0.20 eV (10.8%) off. As a test of the frozen core, HSE06's shifts between gas molecules were set against all-electron ΔSCF in PySCF: Si 2p was, on average over 5 shifts, 0.26 eV (12%) too large. Each value is one atom's, in one small model, and atoms of one bonding differ by a few tenths of an eV in a glass. The core is frozen but for the hole."], "members": [{"member": "interstitial H, 4.5 Å into the amorphous SiO₂ from interface 1: Si135, bonded to the added H, with bonds to four O and one H", "HSE06": -2.14, "r²SCAN": -2.09, "PBEsol": -1.99}, {"member": "interstitial H, 8.9 Å into the Si₀.₇₅Ge₀.₂₅ from interface 2: Si55, 2.6 Å from the defect's centre, with bonds to three Si and one Ge", "HSE06": -0.55, "r²SCAN": -0.53, "PBEsol": -0.46}, {"member": "interstitial H, 8.9 Å into the Si₀.₇₅Ge₀.₂₅ from interface 2: Si64, bonded to the added H, with bonds to three Si, one Ge and one H", "HSE06": -0.44, "r²SCAN": -0.44, "PBEsol": -0.4}], "agreement": {"margin": 0.1, "all methods": {"on_each_member's_sign": {"agree": 3, "disagree": 0}, "on_each_pair's_order": {"agree": 2, "disagree": 0, "too_close_to_tell": 1}}, "r²SCAN against HSE06": {"on_each_member's_sign": {"agree": 3, "disagree": 0}, "on_each_pair's_order": {"agree": 2, "disagree": 0, "too_close_to_tell": 1}, "mean_difference": 0.0233, "mean_absolute_difference_as_percent_of_the_mean_size": 2.2, "mean_absolute_difference_in_changes_between_members_as_percent_of_their_mean_size": 2.9}, "PBEsol against HSE06": {"on_each_member's_sign": {"agree": 3, "disagree": 0}, "on_each_pair's_order": {"agree": 2, "disagree": 0, "too_close_to_tell": 1}, "mean_difference": 0.0933, "mean_absolute_difference_as_percent_of_the_mean_size": 8.9, "mean_absolute_difference_in_changes_between_members_as_percent_of_their_mean_size": 6.5}}}]}